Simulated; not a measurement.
{"formula": "Ca2CrRuO6", "space_group": "P2_1/c", "property": "magnetic ordering temperature, exchange couplings and magnons", "method": {"name": "r²SCAN linear response, with a classical Monte Carlo", "program": "The DFT code and UppASD 6.0.2", "known_error": "On insulators it came within a fifth of the measured ordering temperature for 10 of 16 in our first test, but within a quarter for only 3 of 11 in a second, where it gave 0.5 to 5 times the measured one."}, "notes": ["The spins are turned slightly, with all the electrons free to relax, and the energy is mapped on E = −Σ J e·e over pairs of unit vectors, so a positive J favours parallel spins.", "The response is on a k-mesh of 108 points, with 212 empty bands and a smearing of 0.05 eV.", "Moments on 4d and 5d elements, here Ru, often shrink when they're turned far, which this model leaves out. Of the insulators on which we first tested this response against measurement, only one had such spins.", "The response leaves out the U with which the crystal was relaxed.", "The Curie–Weiss temperature is much rougher than an ordering temperature, and can have the wrong sign where couplings compete.", "A coupling's neighbours are the number of such pairs that an atom of its first site has, on average.", "With the same couplings, quantum spins S would have mean-field and Curie–Weiss temperatures (S + 1)/S times as large as these classical ones.", "For Cr, Mn, Fe and Ni, r²SCAN's couplings are about 1.1 to 1.7 times too strong (judging by Alaei et al., arXiv:2504.15764). Classical spins order too low, which partly hides that in the temperature.", "An element's sites are numbered as they come in the structure.", "The remaining notes are on the crystal's structure and ground state.", "r²SCAN+U can choose the wrong magnetic order, or give one to a crystal that really has none."], "caution": "The crystal's structure or ground state is in some doubt; see the notes after the results.", "values": {"curie_temperature_K": 397, "mean_field_temperature_K": 551, "curie_weiss_temperature_K": -570, "model_keeps_the_order": true, "magnon_bandwidth_meV": 113, "mean_spins_with_what_they_induce_μB": {"Cr": 2.65, "Ru": 2.65}, "chief_couplings": [{"pair": "Cr–Ru", "distance_Å": 3.81, "neighbours": 6, "spins": "opposed", "J_meV": -24.2}, {"pair": "Cr–Cr", "distance_Å": 5.38, "neighbours": 8, "spins": "parallel", "J_meV": -0.9}, {"pair": "Cr–Cr", "distance_Å": 7.6, "neighbours": 2, "spins": "parallel", "J_meV": 1.5}, {"pair": "Ru–Ru", "distance_Å": 5.45, "neighbours": 2, "spins": "parallel", "J_meV": -1.3}]}, "structure": {"cell": {"a": 5.335, "b": 5.446, "c": 9.281, "beta": 125.05}, "sites": [["Ca", "4e", 0.2384, 0.0493, 0.7493], ["Cr", "2a", 0, 0, 0], ["Ru", "2d", 0.5, 0, 0.5], ["O", "4e", 0.1632, 0.2055, 0.4578], ["O", "4e", 0.2534, 0.7079, 0.4567], ["O", "4e", 0.3333, 0.0201, 0.2508]], "relaxed_in": "r²SCAN+U (U = 1 eV on Cr)", "starting_structure": "a calculated one from the Alexandria database"}, "ground_state": {"method": "r²SCAN+U", "program": "dft", "energy_above_hull_meV_per_atom": 0, "magnetic_order": "ferrimagnetic"}, "notes_on_the_results": {"notes": ["In this calculation it is an insulator. The moments on O1 (0.10 μB), O2 (0.11 μB) and O3 (0.11 μB) count as induced, and not as spins.", "All of one atom's couplings add up to: Cr +141, Ru +143 meV. In such a sum each counts as positive where it favours this order. The model fades them out between 7 and 14 Å, and each sum is of the faded ones, though the chief couplings are given whole. In the model, parallel spins lie 145 meV per spin above this order, with the structure held.", "In the model this order is stable against every small turn, so no spiral, canting or other order lies lower.", "The magnons are from linear spin-wave theory without anisotropy, and long waves travel at 38 km/s.", "The remaining notes are on the crystal's structure and ground state.", "The crystal has moments on Ru, which has no U, and in our tests on such compounds the gap in r²SCAN+U was typically a third of HSE06's.", "The ground state leaves out spin–orbit coupling, which is strong on Ru, and can change or remove the moments, and with them the order and any gap."]}, "run_times": {"this_property": ["r²SCAN single point (20 atoms, 72 k-points, spin-polarised, light settings): 8 s on 16 vCPUs (AMD EPYC).", "r²SCAN single point with exchange couplings (20 atoms, 108 k-points, spin-polarised): 5.9 min on 16 vCPUs (AMD EPYC).", "UppASD, classical Heisenberg Monte Carlo temperature scan with the model's ground state and spin waves (4 spins and 404 couplings per cell, supercells of some thousands of spins): 15 s on 16 vCPUs (Intel Xeon).", "Together these used 1.7 vCPU-hours."]}}